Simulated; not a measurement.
{"formula": "Hf3Ir2CuAl3", "space_group": "P-62m", "property": "Mössbauer parameters", "of": {"nucleus": "193Ir"}, "method": {"name": "r²SCAN", "program": "dft", "known_error": "These runs use's own PAW data, which differ from the ground state's."}, "notes": ["Spin–orbit coupling is left out, which can move the gradients at and beside Hf and Ir. In our tests it moved some heavy elements' by next to nothing, and Bi's in Bi₂Se₃ by over half."], "values": {"sites": {"Ir": {"isomer_shift_mm_per_s": 1.58, "quadrupole_splitting_mm_per_s": 6.38, "Vzz_1e21_V_per_m2": 41.4, "asymmetry": 0, "Vzz_axis": "along c"}}}, "structure": {"cell": {"a": 7.184, "c": 3.362}, "sites": [["Hf", "3f", 0.4001, 0, 0], ["Ir", "2d", "1/3", "2/3", 0.5], ["Cu", "1a", 0, 0, 0], ["Al", "3g", 0.7428, 0, 0.5]], "relaxed_in": "r²SCAN", "starting_structure": "a calculated one from the Open Quantum Materials Database"}, "ground_state": {"method": "r²SCAN", "program": "dft", "energy_above_hull_meV_per_atom": 11, "magnetic_order": "none"}, "notes_on_the_results": {"notes": ["The parameters are for atoms at rest. Velocities are for the γ ray of 73 keV. The splitting has the sign of eQVzz, for the ground level's tabulated quadrupole moment Q of +751 mb (Stone, IAEA, INDC(NDS)-0833, 2021).", "By Löwdin's projections in the DFT code, Ir's d orbitals hold 8.01 electrons, and dxy + dx²−y² − (dxz + dyz)/2 − dz² is +0.04, with z along the axis of Vzz. These counts move charge from anions to cations, so they compare only between sites with like neighbours, and to about 0.03 electron. A positive imbalance makes Vzz more positive, but uneven p orbitals, which aren't counted, often outweigh it.", "The isomer shift is against Ir metal, from the density at the nucleus by a straight line that is fitted to the measured shifts of 7 sites. So few sites make the known error itself unsure, and five of them are complex ions, which we calculated in salts of our own choice."]}, "run_times": {"this_property": ["r²SCAN single point with electric field gradients (9 atoms, 3,456 k-points): 84 s on 4 vCPUs (Intel Xeon).", "r²SCAN single point with electric field gradients on a coarser k-mesh as a check (9 atoms, 1,539 k-points): 95 s on 4 vCPUs (Intel Xeon).", "r²SCAN single point (9 atoms, 735 k-points): 31 s on 4 vCPUs (AMD EPYC).", "Together these used 14 vCPU-minutes."]}}